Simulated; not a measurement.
{"step": "CH3NC(CH3)NC* → CH2NC(CH3)NC* + H*", "face": "CoSi(100)", "about": "Part of a network of reactions for the thermal atomic layer deposition of CoSi on itself. The slab was cut from the crystal at rev-vdW-DF2's lattice (a = 4.419 Å), and is 7.5 Å thick, with its lowest 50% of atoms held and Co and Si outermost. In rev-vdW-DF2 it had the lowest surface energy, by only 1 to 3%, of 29 endings of 6 low-index faces that aren't polar, each in its smallest cell, at chemical potentials midway between those of the film's equilibria with its two neighbouring solids. In rev-vdW-DF2's tests of this slab with Cl, CO and an adatom, a finer k-mesh than the energies' moved an energy of adsorption by up to 0.008 eV (0.5%), a wider cell (where the site was the same) by 0.005 eV (0.3%), and more held layers by 0.01 eV (0.7%), where the percentages are of those energies' mean size. The clean slab has no moment in rev-vdW-DF2, but r²SCAN+rVV10 has a magnetic state that is 20 meV an atom lower, which isn't used.", "method": "Plane-wave PAW DFT in our DFT code. rev-vdW-DF2 made the structures and vibrations, from starts that learned potentials proposed, and r²SCAN+rVV10, optB88-vdW and RPBE are single points on those structures. optB88-vdW is close kin to rev-vdW-DF2, so their agreement shows little, and RPBE has no dispersion, so it binds large fragments too weakly. A star marks what is adsorbed. Each fragment is alone in its cell on a clean face, where a film that grows is crowded and rough. Energies are electronic, with no zero-point energy unless they say so. The slab is Co48Si48, with its lowest 48 atoms held, in a cell of 1.17 nm² by 25 Å, with a dipole correction. Its k-mesh is 2×2 shifted for structures and 3×3 for energies, which are extrapolated from a Gaussian smearing of 0.2 eV. Each energy had a search for lower electronic states. rev-vdW-DF2's also tested for a magnet, and the other methods have spin only where it found one. Wavenumbers are with the slab held still, so by the reduced mass the stretch of a bond to one of its atoms is too low, by up to about half where that atom is much the lighter. Reactants and products are each at their lowest found, and apart, from runs that aren't among those timed here. Atoms count as bonded within 1.22 times the sum of their covalent radii plus 0.1 Å, and hollows of different stacking aren't told apart.", "search": "The learned potential PET-MAD began 18 scans and 40 guesses with the bonds half made, and refined the lowest, which it also tried at 24 other places. Another learned potential climbed from 32 copies of the lowest tops. DFT tried 4 of the lowest paths, and a lower one may exist. Moves between sites and conformers are taken to be faster than the step. One calculator jumped between all these structures, which is the likely cause of any warning on its trajectory's energy.", "known_errors": ["Against 15 barriers of small molecules on Ru, Rh, Ir and NiAl, derived from measurements (three are those of functionals that match molecular beams, one of them RPBE), the mean absolute error was 0.41 eV (46% of the mean size) in rev-vdW-DF2, 0.50 (55%) in r²SCAN+rVV10, 0.35 (39%) in optB88-vdW and 0.16 (18%) in RPBE. On average rev-vdW-DF2 put the 7 from the gas 0.56 eV (77%) too low, the 5 splittings on the surface 0.29 eV (31%) too low and the 3 recombinations 0.28 eV (22%) too high. In rev-vdW-DF2, 29 differences between them of over 0.2 eV (0.87 on average) were 58% off, and 86% had the right sign. So rev-vdW-DF2 missed our pass mark (0.2 eV and 25%, with differences under 50% off and 85% right in sign). RPBE met it. Trends between faces are barely tested. No measured case had a halogen, a precursor or a large ligand, or was on Mo or a silicide.", "A random 162 steps were searched again on PET-MAD alone, about three times as hard and from another seed. In rev-vdW-DF2 its top was over 0.1 eV lower (about 14% of a typical barrier) in 24, and that much higher in 11. Only 10 of the lower ones were converged saddles that lead to the products, and those were at most 0.5 eV lower.", "As a test of the program alone, VASP made r²SCAN+rVV10 single points on the same structures for 1099 steps of smaller fragments without spin. Its barriers differed from our DFT code's by a mean 0.004 eV (0.6% of their mean size), and by at most 0.03."], "outcome": "The top is a saddle that was converged on DFT's forces, with a negative curvature along its mode. DFT relaxations from its two sides gave the structures before and after it. Those could stop at 0.05 eV/Å, so either may be a shelf and no true minimum.", "top_above_the_reactants_eV": {"rev-vdW-DF2": 0.67, "r²SCAN+rVV10": 0.62, "optB88-vdW": 0.77, "RPBE": 0.77, "range": "0.15 eV, 21% of their mean size (0.15 eV without RPBE)"}, "reaction_energy_eV": {"rev-vdW-DF2": 0.27, "r²SCAN+rVV10": 0.25, "optB88-vdW": 0.33, "RPBE": 0.33, "range": "0.08 eV, 27% of their mean size (0.08 eV without RPBE)", "signs": "agree"}, "rates": {"about": "By transition-state theory, at kT/h over the highest in free energy of the top and the two sides, with no tunnelling, diffusion or count of equivalent paths. Where two fragments meet, a constant is per site, and is to be multiplied by both coverages. The adsorbate's atoms vibrate harmonically on a rigid slab, with imaginary modes and those under 50 cm⁻¹ raised to that, which understates the entropy of what is loosely bound.", "°C": [200, 300, 400], "forward": {"rev-vdW-DF2_zero_point_change_to_the_top_eV": -0.12, "rev-vdW-DF2_prefactor_over_the_top_at_300_°C_per_s": "8.5e+11", "log10_rate_constant_per_s": {"rev-vdW-DF2": [6.1, 7.1, 7.8], "r²SCAN+rVV10": [6.6, 7.6, 8.2], "optB88-vdW": [5.0, 6.2, 7.1], "RPBE": [5.0, 6.2, 7.1], "range": [1.6, 1.4, 1.1], "range_without_RPBE": [1.6, 1.4, 1.1]}}, "backward": {"rev-vdW-DF2_zero_point_change_to_the_top_eV": 0.01, "rev-vdW-DF2_prefactor_over_the_top_at_300_°C_per_s": "7.4e+12", "log10_rate_constant_per_s": {"rev-vdW-DF2": [8.4, 9.2, 9.8], "r²SCAN+rVV10": [8.7, 9.5, 10.0], "optB88-vdW": [8.0, 8.9, 9.5], "RPBE": [8.0, 8.9, 9.5], "range": [0.7, 0.6, 0.5], "range_without_RPBE": [0.7, 0.6, 0.5]}}}, "in_rev-vdW-DF2": {"apart": {"CH3NC(CH3)NC*": "C to 1 Co; N to 1 Co", "CH2NC(CH3)NC*": "C to 1 Co (×2); N to 1 Si", "H*": "H to 1 Co and 1 Si"}, "along_the_path": {"before": {"eV_against_the_top_on_the_structures_mesh": -0.44, "parting_C9–H12_Å": 1.11, "bonded": "C to 1 Co; N to 1 Si"}, "top": {"eV_against_the_top_on_the_structures_mesh": 0.0, "parting_C9–H12_Å": 1.59, "bonded": "C to 1 Co (×2); N to 1 Si; H to 1 Co"}, "after": {"eV_against_the_top_on_the_structures_mesh": -0.24, "parting_C9–H12_Å": 2.33, "bonded": "C to 1 Co (×2); N to 1 Si; H to 1 Co and 1 Si"}}, "at_the_top": {"bonds_to_the_slab_Å": {"C1–Co(s)": [1.69], "N8–Si(s)": [1.88], "C9–Co(s)": [2.11], "H12–Co(s)": [1.48]}, "own_bonds_Å": {"C1–N2": 1.25, "N2–C3": 1.36, "C3–C4": 1.49, "C3–N8": 1.32, "N8–C9": 1.45}, "bader_charge_e": -0.8, "bader_charges_e": {"C1": 0.49, "N2": -1.3, "C3": 1.02, "C4": 0.03, "N8": -1.37, "C9": 0.18}, "work_function_eV": {"clean": 4.79, "with_it": 3.93}, "d_band_centre_of_the_bonded_atoms_when_clean_eV": -1.05, "largest_move_of_a_slab_atom_Å": 0.18, "wavenumbers_cm-1": "718i 29 113 139 160 186 272 301 346 416 433 488 510 562 623 642 776 875 996 1006 1075 1120 1216 1315 1358 1412 1423 1433 1455 1655 2047 2936 2941 2985 3007 3063", "structure_Å": "C1 0.00 0.00 1.71; N2 -0.47 0.19 2.85; C3 -1.57 0.98 3.02; C4 -1.89 1.45 4.40; H5 -1.38 0.80 5.12; H6 -1.54 2.48 4.55; H7 -2.97 1.43 4.59; N8 -2.27 1.35 1.95; C9 -3.22 2.44 1.98; H10 -3.13 3.01 2.92; H11 -4.26 2.07 1.93; H12 -2.67 3.80 1.37; Co(s) 0.29 -0.03 0.05; Si(s) -1.89 1.04 0.13; Co(s) -2.96 3.22 0.04"}}, "run_times": ["a search for a fragment's poses with the learned potential PET-MAD (108 atoms): 822 s on 16 vCPUs (AMD EPYC).", "a search for a step's saddles with the learned potential PET-MAD (108 atoms): 1,139 s on 16 vCPUs (AMD EPYC).", "rev-vdW-DF2 search for a saddle and its ends in our DFT code, with the learned potential PET-MAD choosing the steps, 2 runs (108 atoms): 492 to 1,063 s each on 16 vCPUs (AMD EPYC).", "rev-vdW-DF2 relaxation of a slab in our DFT code (96 atoms): 26 s on 16 vCPUs (AMD EPYC).", "rev-vdW-DF2 single point on a slab in our DFT code, with a search for lower electronic states, 3 runs (96 to 108 atoms): 18 to 512 s each on 16 vCPUs (AMD EPYC).", "r²SCAN+rVV10 single point on a slab in our DFT code, with a search for lower electronic states, 2 runs (96 to 108 atoms): 173 to 302 s each on 16 vCPUs (AMD EPYC).", "optB88-vdW single point on a slab in our DFT code, with a search for lower electronic states, 2 runs (96 to 108 atoms): 42 to 65 s each on 16 vCPUs (AMD EPYC).", "RPBE single point on a slab in our DFT code, with a search for lower electronic states, 2 runs (96 to 108 atoms): 36 to 71 s each on 16 vCPUs (AMD EPYC, Intel Xeon).", "searches for saddles and their ends with a learned potential, and not DFT (108 atoms): 9 s on one shared H100.", "rev-vdW-DF2 force constants of an adsorbate by finite differences in our DFT code, 2 runs (108 atoms): 843 to 848 s each on 16 vCPUs (AMD EPYC, Intel Xeon)."]}